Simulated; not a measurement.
{"material": "amorphous Ni₅₀Ta₅₀", "nominal_atomic_percent": {"Ni": 50.0, "Ta": 50.0}, "how_its_cells_were_made": "The learned potential PET-MAD-S 1.6 cooled 6 melts of about 100 atoms (starting temperature 2200 to 2400 K) at 18 to 19 K/ps, with its pressure corrected to DFT's, to 45% of their starting temperature, and then to 300 K in a few ps. VASP, in r²SCAN at one k-point, without spin, then relaxed each glass's atoms and volume at 0 K. So fast a quench leaves more disorder than a real glass has, and the composition may really crystallise or unmix.", "cell": "Number 1 of 6. One cell's values scatter about the glass's.", "atoms_in_the_cell": {"Ni": 50, "Ta": 50}, "structure": {"method": "A learned potential's quench, relaxed in r²SCAN by VASP.", "cubic_cell_side_angstrom": 11.284, "positions_angstrom": {"Ni": [[4.77, 3.68, 4.51], [2.08, 6.81, 9.99], [4.17, 2.08, 0.08], [5.77, 7.68, 7.13], [0.75, 1.85, 5.21], [7.0, 7.47, 9.72], [8.12, 4.22, 6.56], [5.3, 0.85, 7.43], [7.89, 6.5, 7.32], [7.77, 3.96, 1.88], [4.55, 7.29, 9.72], [4.06, 10.9, 10.76], [10.91, 6.77, 11.15], [2.9, 5.04, 8.59], [4.17, 9.8, 6.59], [1.51, 6.04, 1.14], [2.01, 4.0, 5.13], [2.29, 6.63, 5.25], [7.84, 8.9, 7.83], [7.73, 0.1, 8.11], [10.17, 8.26, 7.17], [5.7, 6.37, 0.62], [6.9, 1.85, 0.94], [2.87, 9.19, 9.53], [5.91, 3.23, 6.57], [0.11, 2.33, 0.63], [7.47, 10.03, 10.03], [2.22, 2.67, 10.11], [3.46, 7.42, 0.6], [0.42, 8.16, 9.09], [7.58, 1.33, 6.03], [7.3, 0.83, 3.32], [7.92, 5.13, 9.35], [0.4, 0.62, 7.43], [3.31, 9.7, 1.36], [0.73, 3.23, 3.22], [7.59, 10.7, 1.21], [6.33, 5.54, 5.57], [0.3, 10.86, 5.05], [0.05, 1.05, 2.87], [2.28, 8.98, 5.24], [4.85, 7.96, 2.44], [3.63, 2.49, 6.38], [9.56, 1.33, 4.56], [0.93, 10.64, 9.72], [9.7, 1.9, 7.13], [6.24, 9.92, 3.49], [8.66, 0.89, 10.5], [9.7, 3.5, 3.37], [9.82, 6.11, 6.02]], "Ta": [[11.1, 8.22, 4.91], [5.14, 0.32, 1.79], [3.48, 5.43, 2.97], [10.54, 7.72, 2.2], [7.38, 3.23, 4.33], [4.88, 7.74, 4.89], [7.53, 8.13, 2.45], [2.96, 0.49, 8.71], [9.1, 3.48, 10.79], [10.57, 10.87, 0.64], [2.85, 1.85, 3.53], [3.92, 5.09, 6.31], [2.63, 0.37, 5.92], [1.19, 8.81, 0.2], [9.01, 8.74, 0.07], [9.84, 10.15, 9.04], [0.74, 6.01, 7.24], [9.16, 1.68, 1.81], [6.07, 0.79, 10.15], [10.05, 4.24, 8.23], [3.19, 7.55, 7.61], [8.87, 5.82, 3.68], [3.74, 5.02, 10.99], [9.26, 10.3, 3.33], [6.18, 5.73, 3.05], [2.14, 3.56, 1.36], [9.5, 10.59, 6.26], [5.65, 8.96, 0.26], [8.1, 8.12, 5.22], [5.08, 3.22, 2.12], [10.57, 4.75, 1.46], [3.77, 10.17, 3.73], [1.43, 3.09, 7.55], [8.22, 6.11, 0.59], [2.22, 7.75, 2.86], [5.75, 5.45, 8.42], [0.51, 5.63, 3.83], [0.73, 4.62, 10.12], [4.45, 2.96, 8.8], [9.57, 6.92, 9.15], [1.14, 9.61, 7.33], [5.43, 9.6, 8.71], [0.96, 10.11, 2.84], [10.52, 3.73, 5.6], [11.03, 1.68, 9.57], [6.57, 10.26, 5.97], [6.31, 3.86, 10.85], [2.0, 0.59, 0.59], [7.48, 2.58, 8.39], [5.26, 1.21, 4.75]]}}, "density": {"method": "The volume that VASP's r²SCAN gave after the learned potential's quench.", "known_error": "Against 31 measured amorphous metals it was 3% high on average, and its root-mean-square error in a change was 9%.", "g_per_cm3": 13.8}, "resistivity": {"method": "Calculated by the Kubo–Greenwood formula, in r²SCAN without spin, by our plane-wave PAW DFT code, at 500 eV on a shifted 3×3×3 mesh. The formula's delta function is broadened to a half-width of 0.1 eV at 1/e of its height. The conductivity is averaged over the axes. The structure is VASP's relaxed one, with no thermal motion, so the temperature enters only by the Fermi function. Spin–orbit coupling, localisation beyond the cell, and a real sample's impurities, voids and surfaces are left out.", "known_error": "It narrowly missed our bar on 93 measured amorphous metals with under 40% of Mn, Fe and Co. It was about 10% low on average, and the root-mean-square error of the logarithm was 26% (32% among films), against 53% for one constant. By a split made afterwards, the 71 that are based on transition metals give 21% against 28%, with 83% of clearly different pairs in the right order, where our bar is 85%. All ten that measure over 300 µΩ cm came out at 0.4 to 0.7 of that. Only one of the 93 held nitrogen, and none was a boride or phosphide of an early transition metal.", "cautions": ["Some of these results are doubtful; see the notes after them."], "at_300_k_microohm_cm": 160.0, "at_other_broadenings_microohm_cm": {"0.05 eV": 165.0, "0.2 eV": 154.0, "0.4 eV": 149.0}, "notes_on_the_results": {"cautions": ["In this cell, the program found no broadening at which the conductivity is level at 300 K.", "Among the checked alloys that were calculated at 100 to 200 µΩ cm, one constant did as well as this method (22%), so a small difference from another such alloy may not be real."]}}, "density_of_states": {"method": "Our sums over the same levels, in r²SCAN without spin, by our plane-wave PAW DFT code, each broadened by exp(−x²/s²) with s = 0.15 eV, and counting both spins.", "known_error": "It wasn't checked against measurements. A measured Sommerfeld coefficient is larger than the bare one, by the electrons' coupling to vibrations and spins.", "at_the_fermi_level_per_ev_and_atom": 0.86}, "run_times": ["r²SCAN ground state and Kubo–Greenwood sums in our DFT code (100 atoms): 359 s on 16 vCPUs (AMD EPYC)."]}